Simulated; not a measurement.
{"formula": "Au7Ga5", "space_group": "P-1", "property": "electric field gradients and quadrupole couplings", "method": {"name": "r²SCAN", "program": "dft", "known_error": "These runs use's own PAW data, which differ from the ground state's."}, "notes": ["The gradients are for atoms at rest. Vzz is the tensor's principal value of largest size. A coupling is the size of eQVzz/h, for the isotope's tabulated quadrupole moment Q (Stone, IAEA, INDC(NDS)-0833, 2021). A site's number counts its element's sites in the structure's order.", "Spin–orbit coupling is left out, which can move the gradients at and beside Au. In our tests it moved some heavy elements' by next to nothing, and Bi's in Bi₂Se₃ by over half.", "The remaining notes are on the crystal's structure and ground state.", "The crystal's structure is within 0.1 Å of space group C2/m."], "caution": "Some of these results are doubtful; see the notes after them.", "structure": {"cell": {"a": 3.587, "b": 6.908, "c": 8.93, "alpha": 82.14, "beta": 89.59, "gamma": 75.35}, "sites": [["Au", "1a", 0, 0, 0], ["Au", "2i", 0.1665, 0.6668, 0.5167], ["Au", "2i", 0.2544, 0.4872, 0.2244], ["Au", "2i", 0.4179, 0.165, 0.7343], ["Ga", "1f", 0.5, 0, 0.5], ["Ga", "2i", 0.0805, 0.8401, 0.7544], ["Ga", "2i", 0.3414, 0.3208, 0.9826]], "relaxed_in": "r²SCAN", "starting_structure": "a calculated one from the Alexandria database"}, "values": {"sites": {"Au1": {"Vzz_1e21_V_per_m2": -21.0, "asymmetry": 0.24, "Vzz_axis": "at 15° to its shortest bond (to Ga)", "isotope": "197Au", "quadrupole_coupling_size_MHz": 277, "highest_NQR_line_MHz": 140}, "Au2": {"Vzz_1e21_V_per_m2": -10.4, "asymmetry": 0.25, "Vzz_axis": "towards a neighbouring Ga", "isotope": "197Au", "quadrupole_coupling_size_MHz": 137, "highest_NQR_line_MHz": 69.4}, "Au3": {"Vzz_1e21_V_per_m2": -13.7, "asymmetry": 0.19, "Vzz_axis": "towards a neighbouring Ga", "isotope": "197Au", "quadrupole_coupling_size_MHz": 182, "highest_NQR_line_MHz": 91.4}, "Au4": {"Vzz_1e21_V_per_m2": -16.3, "asymmetry": 0.34, "Vzz_axis": "towards a neighbouring Ga", "isotope": "197Au", "quadrupole_coupling_size_MHz": 215, "highest_NQR_line_MHz": 110}, "Ga1": {"Vzz_1e21_V_per_m2": -13.7, "asymmetry": 0.08, "isotope": "69Ga", "quadrupole_coupling_size_MHz": 56.5, "highest_NQR_line_MHz": 28.3}, "Ga2": {"Vzz_1e21_V_per_m2": -11.7, "asymmetry": 0.11, "isotope": "69Ga", "quadrupole_coupling_size_MHz": 48.3, "highest_NQR_line_MHz": 24.2}, "Ga3": {"Vzz_1e21_V_per_m2": -10.3, "asymmetry": 0.1, "isotope": "69Ga", "quadrupole_coupling_size_MHz": 42.8, "highest_NQR_line_MHz": 21.4}}}, "ground_state": {"method": "r²SCAN", "program": "dft", "energy_above_hull_meV_per_atom": 84, "magnetic_order": "none"}, "notes_on_the_results": {"notes": ["By Löwdin's projections in the DFT code, Au1's d orbitals hold 9.60 electrons, and dxy + dx²−y² − (dxz + dyz)/2 − dz² is +0.08, with z along the axis of Vzz; Au3's d orbitals hold 9.64 electrons, and dxy + dx²−y² − (dxz + dyz)/2 − dz² is +0.03, with z along the axis of Vzz; Au4's d orbitals hold 9.66 electrons, and dxy + dx²−y² − (dxz + dyz)/2 − dz² is +0.09, with z along the axis of Vzz. These counts move charge from anions to cations, so they compare only between sites with like neighbours, and to about 0.03 electron. A positive imbalance makes Vzz more positive, but uneven p orbitals, which aren't counted, often outweigh it.", "The gradient at Au1, Au2, Au3 and Au4 is less sure than the known error says. Those of linear gold(I) were 11 to 38% too small, and those of square-planar gold(III) up to 1.9 mm/s off, most of all where the measured one is near zero.", "At Ga1, Ga2 and Ga3, a coarser mesh of k-points may change the gradient by up to a quarter, or by 0.04 × 10²¹ V/m² where it is small.", "The remaining notes are on the crystal's structure and ground state.", "Started from a learned potential's guess instead, DFT relaxes the crystal into another form, with space group P2/m and 18.74 Å³ per atom, which is 37 meV per atom lower, and which the energy above the hull doesn't count."]}, "run_times": {"this_property": ["r²SCAN single point with electric field gradients (12 atoms, 972 k-points): 82 s on 16 vCPUs (Intel Xeon).", "r²SCAN single point with electric field gradients on a coarser k-mesh as a check (12 atoms, 490 k-points): 24 s on 16 vCPUs (Intel Xeon).", "r²SCAN single point (12 atoms, 490 k-points): 53 s on 16 vCPUs (Intel Xeon).", "Together these used 42 vCPU-minutes."]}}